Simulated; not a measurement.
{"formula": "MgZn2F6", "space_group": "P4_2/mnm", "property": "dielectric response", "method": {"name": "r²SCAN perturbation theory, at 0 K", "program": "dft", "known_error": "In our tests against measurements, in r²SCAN, electronic permittivities of main-group and closed-shell compounds were typically 4% too high (65 crystals), and static ones under 20 were 4% off (85, mostly measured at room temperature)."}, "notes": ["The indices and the reflectance, at normal incidence, hold well below the gap and above the vibrations, and the polarisability is by Clausius and Mossotti's relation. A single permittivity is a mean over directions, and the single index and the reflectance follow from the mean electronic permittivity. The principal indices are listed lowest first, and the birefringence is their spread.", "Tensors have x along a and y in the plane of a and b, and a Born tensor is that of the atom at its site's listed position, with a row for each direction of the field. An element's sites are numbered in the structure's order.", "The listed frequencies are harmonic, at Γ and transverse, with each degenerate set given once. Stability away from Γ wasn't calculated.", "The remaining notes are on the crystal's structure and ground state.", "The gap of a halide in r²SCAN is typically 25 to 35% too narrow, by our tests."], "values": {"static_permittivity": 6.63, "electronic_permittivity": 2.25, "ionic_permittivity": 4.38, "refractive_index": 1.5, "principal_refractive_indices": [1.49, 1.49, 1.517], "birefringence": 0.027, "reflectance_below_the_gap": 0.04, "electronic_polarisability_Å3_per_formula_unit": 7.13, "static_permittivity_tensor": [[7.05, 0, 0], [0, 7.05, 0], [0, 0, 5.78]], "electronic_permittivity_tensor": [[2.22, 0, 0], [0, 2.22, 0], [0, 0, 2.3]], "born_charges_e": [{"site": "Mg", "mean": 2.08, "tensor": [[2.04, 0.09, 0], [0.09, 2.04, 0], [0, 0, 2.16]]}, {"site": "Zn", "mean": 2.25, "tensor": [[2.19, 0.12, 0], [0.12, 2.19, 0], [0, 0, 2.37]]}, {"site": "F1", "mean": -1.09, "tensor": [[-1.02, -0.28, 0], [-0.28, -1.02, 0], [0, 0, -1.24]]}, {"site": "F2", "mean": -1.1, "tensor": [[-1.1, -0.37, 0.08], [-0.37, -1.1, 0.08], [0.07, 0.07, -1.1]]}], "infrared_active_frequencies_cm-1": [117, 171, 190, 279, 282, 312, 335, 354, 409, 421, 428, 502], "permittivity_that_each_adds": [0.03, 1.01, 1.24, 0.03, 0.66, 0.08, 0.04, 0.25, 0.24, 0.24, 0.55, 0.01], "other_optical_frequencies_cm-1": [67, 94, 135, 136, 146, 164, 200, 204, 225, 234, 237, 259, 263, 267, 330, 360, 377, 377, 377, 386, 387, 462, 484, 521, 538], "highest_polar_longitudinal_frequency_cm-1": 554}, "structure": {"cell": {"a": 4.677, "c": 9.3}, "sites": [["Mg", "2a", 0, 0, 0], ["Zn", "4e", 0, 0, 0.3336], ["F", "4f", 0.2996, 0.2996, 0], ["F", "8j", 0.3046, 0.3046, 0.3365]], "relaxed_in": "r²SCAN", "starting_structure": "a calculated one from the Alexandria database"}, "ground_state": {"method": "r²SCAN", "program": "dft", "energy_above_hull_meV_per_atom": 2, "magnetic_order": "none"}, "notes_on_the_results": {"notes": ["Of the 4.38 that the ions add to the mean permittivity, 1.24 comes from the vibration at 190 cm⁻¹ (kinetic energy 78% F and 18% Zn), 1.01 from that at 171 cm⁻¹ (74% F and 25% Zn) and 0.66 from that at 282 cm⁻¹ (50% Zn and 42% F). The polar vibrations' mean frequency, weighted by what each adds and taken over inverse squares, is 224 cm⁻¹.", "The lowest optical vibration's kinetic energy is 100% F, and the highest one's 51% Mg and 45% F.", "The structure's symmetry forbids piezoelectricity."]}, "run_times": {"this_property": ["r²SCAN DFPT Γ-point phonons, permittivity and Born charges with their ground state (18 atoms, 75 k-points, further k-points of its own for the field's response): 46 s on 16 vCPUs (Intel Xeon)."]}}